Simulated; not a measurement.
{"formula": "Zr5Fe2Bi", "space_group": "I4/mcm", "property": "relaxed structure and formation energy", "method": {"name": "r²SCAN", "program": "our DFT code", "known_error": "On magnetic metals in our tests, it missed measured formation enthalpies by 0.08 eV per atom and volumes by 2% on average. Its competing phases and elements may have used any of our builds. Put on one zero, their energies agreed within 0.13 meV per atom in nine of ten, but about one magnetic run in fifty ended in another state."}, "notes": ["A learned potential took the relaxation's first steps, and DFT finished it. No distortion of lower symmetry was looked for, except any that an order of spins or orbitals brings, so the crystal may be unstable against one.", "The values with spin–orbit coupling rest on a further run, with no atom moved and the spins started along c. All the others leave it out. In our tests on six compounds, our DFT code and VASP differed by 0.01 eV per atom on average in the coupling's effect on the formation energy.", "The hull is built from a list of measured and predicted phases of these elements, in the same method. Most of those were relaxed by a learned potential and then loosely by DFT, which in a few left the potential's cell as it was.", "In our tests the cohesive energies of 22 transition metals missed by 0.4 eV per atom on average, and a compound carries its elements' errors in proportion.", "Without spin–orbit coupling, which lowers free atoms of Tl, Pb, Bi and Po, the cohesive energy is too high.", "The states at the Fermi level are averaged over about 0.1 eV.", "A label such as Zr1 counts that element's sites, in the structure's order.", "The formation energy is relative to ω-Zr (lower in r²SCAN than its usual form), ferromagnetic bcc Fe and rhombohedral Bi.", "Our list of phases has no other structure of this formula, so none was compared.", "r²SCAN puts the magnetic metals Cr, Fe and Co too low in energy beside many of their compounds, so one that has been made can seem unstable, most of all where that element is among its competing phases. In our tests, the formation energies of CoSb, Co₂P, Zr₂Co, HfCo₂, FeGe, FeSi and Cr₃Si lay about 0.1 to 0.2 eV per atom above measured ones, but those of Pt's alloys with Cr or Fe (CrPt₃, FePt, FePt₃ and Fe₃Pt) lay about as far below.", "r²SCAN can give a metal moments that are too large, or that the real one lacks, and can choose the wrong order."], "caution": "Some of these results are doubtful; see the notes after them.", "values": {"formation_energy_eV_per_atom": -0.129, "energy_above_hull_meV_per_atom": 115, "cohesive_energy_eV_per_atom": 5.14, "band_gap_eV": 0.0, "states_at_fermi_level_per_eV_per_atom": 0.77, "unenhanced_sommerfeld_coefficient_mJ_per_K2_per_mol_of_atoms": 1.8, "density_g_per_cm3": 7.74, "volume_Å3_per_atom": 20.84, "magnetic_order": "antiferromagnetic", "kind_of_order_is_decided_in_this_method": true, "net_moment_μB_per_formula_unit": 0.0, "formation_energy_with_spin_orbit_eV_per_atom": -0.118, "band_gap_with_spin_orbit_eV": 0.0, "states_at_fermi_level_with_spin_orbit_per_eV_per_atom": 0.77, "dimensions_of_bonding": 3, "is_polar": false, "nearest_neighbours_Å": {"Zr–Fe": 2.74, "Zr–Bi": 3.09}, "neighbours": {"Zr1": "4 Fe at 2.75 Å, 8 Zr at 3.23 Å and 2 Bi at 3.30 Å", "Zr2": "3 Fe (1 at 2.74 and 2 at 2.75 Å), 2 Bi at 3.09 Å and 11 Zr at 3.10 to 3.81 Å", "Fe": "8 Zr (2 at 2.74 and 6 at 2.75 Å) and 1 Fe at 2.80 Å", "Bi": "10 Zr (8 at 3.09 and 2 at 3.30 Å)"}, "lowest_mixture_of_other_formulas": [{"formula": "Zr6FeBi2", "space_group": "P-62m", "share_of_atoms": 0.562, "formation_energy_eV_per_atom": -0.335, "structure_is_from": "the Materials Project"}, {"formula": "ZrFe2", "space_group": "Fd-3m", "share_of_atoms": 0.281, "formation_energy_eV_per_atom": -0.199, "structure_is_from": "the Materials Project"}, {"formula": "Zr", "share_of_atoms": 0.156}], "energy_above_that_mixture_meV_per_atom": 115}, "structure": {"cell": {"a": 7.108, "c": 13.202}, "sites": [["Zr", "4c", 0, 0, 0], ["Zr", "16l", 0.1543, 0.6543, 0.1353], ["Fe", "8h", 0.3609, 0.8609, 0], ["Bi", "4a", 0, 0, 0.25]], "relaxed_in": "r²SCAN", "before_relaxation": {"source": "a calculated one from the Alexandria database", "space_group": "I4/mcm", "cell": {"a": 7.075, "c": 13.351}, "sites": [["Zr", "4c", 0, 0, 0], ["Zr", "16l", 0.1555, 0.6555, 0.1269], ["Fe", "8h", 0.3601, 0.8601, 0], ["Bi", "4a", 0, 0, 0.25]]}}, "notes_on_the_results": {"notes": ["In its magnetic order, a distortion shifts atoms by up to 0.03 Å, which is averaged out in the structure that is given."]}, "run_times": {"relaxation_and_ground_state": ["The learned potential PET-OMat, first guess at the structure, which DFT may not use (16 atoms): 7 s on 4 vCPUs (AMD EPYC).", "Our DFT code, r²SCAN single point (16 atoms, 32 k-points, spin-polarised): 54 s on 4 vCPUs (Intel Xeon).", "Our DFT code, r²SCAN single point, 3 runs (16 atoms, spin-polarised, light settings): from 15 s to 35 s (both of those: 147 k-points) on 16 vCPUs, summing to 77 s.", "Our DFT code, r²SCAN relaxation, 4 runs: from 20 s (16 atoms, 147 k-points, 7 steps) to 2.5 min (32 atoms, 64 k-points, spin-polarised, 6 steps) on 16 vCPUs (Intel Xeon), summing to 4.8 min.", "Our DFT code, r²SCAN single point, 2 runs (16 atoms, light settings): 14 s (147 k-points) and 28 s (128 k-points, spin-polarised) on 4 vCPUs (Intel Xeon).", "Our DFT code, r²SCAN single point, 19 runs (spin-polarised): from 10 s (16 atoms, 147 k-points, light settings) to 1.8 min (32 atoms, 128 k-points) on 16 vCPUs, summing to 10 min.", "Our DFT code, r²SCAN single point with band energies (32 atoms, 128 k-points, bands at 90 k-points, spin-polarised): 3.2 min on 16 vCPUs (Intel Xeon).", "Our DFT code, r²SCAN single point with density of states (32 atoms, 32 k-points, 256-point k-mesh for the density of states, spin-polarised): 63 s on 16 vCPUs (Intel Xeon).", "Our DFT code, r²SCAN+SOC single point with density of states (32 atoms, 32 k-points, 256-point k-mesh for the density of states): 5.3 min on 16 vCPUs (Intel Xeon).", "Together these used 7.1 vCPU-hours."]}}